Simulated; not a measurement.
{"material": "amorphous Si₆₄H₃₆ at 1.839 g/cm³", "family": "covalent amorphous films", "design": {"base": "Si", "second": "H", "second_percent": 36, "third": null, "third_percent": 0, "fourth": null, "fourth_percent": 0, "packing": 86}, "nominal_atomic_percent": {"H": 36.0, "Si": 64.0}, "method": "One cell of this glass, which learned potentials quenched from the melt and DFT then relaxed. One cell's values scatter about the glass's. Springs hindered gas molecules from forming while it was hot, and where there is Si they also hinder any O from bonding to C or H. The density is an input. So fast a quench leaves far more dangling bonds than a real film has, and the composition may really crystallise or unmix. VASP then calculated the cells in r²SCAN+rVV10 at one k-point, without spin. A cell counts as relaxed if no force is over 0.15 eV/Å. A learned potential proposes how the ions follow a strain or a field, and directions in which it slides are pinned. That can leave one cell's modulus a fifth too high. The moduli are Voigt's averages, an upper bound. Neighbours are counted within 0.4 Å of the sum of their covalent radii but not across four-membered rings, and their means are over the atoms other than hydrogen. The mean bond length averages each kind of bond's median, and leaves out bonds to hydrogen. The formation energy is from the elements' crystals and molecules, whose runs had their own cutoff and k-meshes, with no correction. The electrons' responses are plain r²SCAN's. The spectrum is of independent electrons on a finer mesh, with the empty bands raised by HSE06's shift. The index is at 633 nm, from ε∞ in a finite field, with that spectrum's dispersion. A defect's absorption can pull a cell's index below √ε∞.", "check_against_measurements": {"summary": "Against measurements on deposited films, at their measured densities, this method's mean error, and its root-mean-square error in a change, were: Young's modulus 15% high and 31% (9 cases, and 4 with no value); index 31% high and 76% (10 cases, and 7 with no value); dielectric constant κ 4% low and 23% (13 cases, and 1 with no value). Over amorphous materials of all sorts, they were 1% high and 2% for 50 bond lengths, and 1% high and 13% for 53 coordination numbers. The index did no better than predicting no change. No formation energy or thermal conductivity was compared.", "properties": {"Young's modulus": {"bar": "missed, with an error in a change of 31%, against a bar of 22% and 143% for predicting no change", "least_change_taken_as_resolved": "37%"}, "dielectric constant κ": {"bar": "missed, with an error in a change of 23%, against a bar of 15% and 40% for predicting no change", "least_change_taken_as_resolved": "27%"}, "mean bond length": {"bar": "missed, with an error in a change of 2.7% among films, against a bar of 2% and 22% for predicting no change", "least_change_taken_as_resolved": "4%"}, "mean coordination number": {"bar": "missed, with an error in a change of 13% (15% among films), against a bar of 10% and 69% for predicting no change", "least_change_taken_as_resolved": "17%"}}, "failed": {"refractive index": "an error in a change of 76%, against a bar of 3.5% and 18% for predicting no change"}}, "atoms_in_the_cell": {"H": 48, "Si": 85}, "density_g_per_cm3": 1.839, "youngs_modulus_gpa": 54.932, "mean_coordination": 4.012, "mean_bond_length_angstrom": 2.357, "formation_energy_ev_per_atom": 0.183, "pressure_gpa": 0.227, "bulk_modulus_gpa": 34.973, "shear_modulus_gpa": 22.182, "hse06_gap_between_levels_at_gamma_ev": 0.391, "failures": ["It gave no response to a field. Its gap in r²SCAN is under 0.25 eV, which is too narrow for a finite field."], "structure_from_the_learned_potential": {"cubic_cell_side_angstrom": 13.004, "positions_angstrom": {"H": [[12.471, 3.941, 10.709], [7.728, 0.453, 3.977], [5.139, 6.075, 11.924], [4.702, 8.687, 11.656], [10.235, 6.443, 0.393], [2.163, 6.914, 12.367], [4.174, 2.203, 12.063], [3.049, 12.607, 4.381], [9.466, 7.725, 5.797], [5.017, 12.559, 0.794], [6.298, 7.336, 3.057], [12.743, 2.409, 8.24], [11.193, 0.926, 1.221], [3.791, 5.888, 1.528], [2.564, 9.252, 1.869], [10.715, 8.663, 3.831], [6.964, 0.092, 2.001], [4.159, 0.963, 2.893], [3.985, 1.905, 0.904], [4.35, 10.812, 3.56], [9.694, 8.653, 1.706], [9.064, 0.206, 0.632], [0.25, 11.905, 7.028], [8.358, 11.79, 5.447], [12.71, 12.651, 4.357], [7.812, 12.863, 7.254], [10.705, 5.186, 2.381], [2.881, 10.0, 10.783], [8.273, 9.296, 3.494], [8.05, 7.591, 12.861], [4.141, 10.815, 12.626], [3.151, 7.854, 9.654], [10.53, 10.41, 12.986], [7.761, 10.231, 7.867], [12.163, 7.301, 1.869], [0.855, 11.92, 0.386], [2.472, 3.989, 10.949], [6.653, 2.836, 0.79], [5.968, 9.308, 4.396], [12.915, 6.193, 12.099], [2.231, 2.338, 9.286], [1.541, 9.312, 9.26], [0.055, 8.553, 11.914], [2.062, 11.115, 7.151], [7.732, 4.911, 1.337], [0.727, 12.329, 11.44], [2.519, 12.103, 2.076], [5.992, 9.596, 1.271]], "Si": [[4.136, 0.253, 9.552], [12.994, 2.287, 12.389], [5.581, 12.144, 6.223], [0.524, 6.722, 2.065], [12.036, 8.595, 10.831], [9.316, 9.747, 8.335], [7.978, 8.794, 11.967], [7.163, 7.587, 9.993], [7.095, 0.967, 11.901], [10.706, 10.193, 6.526], [2.9, 2.895, 1.087], [8.909, 6.642, 6.657], [6.859, 2.68, 8.358], [1.789, 3.815, 12.268], [10.323, 4.819, 6.274], [12.1, 6.305, 5.585], [4.243, 10.062, 11.357], [11.401, 12.636, 9.43], [5.936, 4.592, 5.56], [9.214, 7.428, 8.871], [10.975, 6.633, 10.29], [1.081, 5.077, 8.243], [5.039, 0.995, 7.567], [0.151, 9.067, 8.798], [0.431, 3.12, 7.117], [7.314, 2.799, 6.1], [6.64, 6.741, 6.192], [10.159, 5.58, 12.183], [5.577, 3.918, 3.367], [4.809, 1.771, 3.954], [1.595, 1.135, 6.637], [3.748, 4.251, 6.226], [10.528, 3.664, 8.369], [10.891, 3.729, 2.098], [1.893, 0.9, 9.052], [8.064, 4.705, 11.75], [6.1, 10.371, 7.75], [10.581, 1.031, 5.907], [12.818, 3.032, 3.274], [9.89, 0.523, 1.832], [1.122, 12.475, 1.735], [5.732, 7.844, 4.336], [5.194, 3.891, 9.61], [3.637, 1.978, 5.981], [0.538, 7.132, 7.267], [8.083, 0.673, 8.478], [9.602, 11.274, 10.123], [7.558, 12.379, 10.308], [2.689, 5.235, 4.398], [3.405, 7.423, 4.443], [5.879, 8.044, 8.048], [10.335, 1.308, 8.185], [1.9, 8.432, 2.93], [7.288, 3.597, 1.894], [12.666, 11.581, 3.3], [10.324, 11.556, 2.978], [1.139, 5.973, 12.909], [0.555, 9.721, 4.372], [6.15, 5.639, 10.91], [9.422, 2.927, 5.143], [2.579, 8.025, 6.536], [0.188, 0.502, 10.705], [8.924, 9.798, 2.255], [10.162, 9.725, 11.705], [3.839, 11.427, 4.814], [7.188, 10.273, 0.676], [10.899, 3.375, 12.762], [11.599, 8.552, 5.027], [2.243, 10.226, 5.976], [8.871, 2.508, 11.773], [12.697, 1.812, 5.338], [9.116, 2.526, 2.852], [9.819, 11.906, 5.212], [6.655, 0.805, 4.949], [5.49, 11.315, 9.816], [3.664, 4.662, 2.38], [3.75, 7.311, 8.407], [12.182, 4.808, 9.538], [3.434, 4.987, 8.409], [0.442, 5.245, 3.902], [6.501, 12.566, 0.692], [8.636, 3.668, 9.727], [0.903, 1.798, 1.569], [12.344, 11.095, 7.882], [5.078, 1.91, 10.937]]}}, "structure_relaxed_by_dft": {"cubic_cell_side_angstrom": 13.004, "positions_angstrom": {"H": [[12.552, 3.964, 10.726], [7.717, 0.459, 3.934], [5.099, 6.075, 11.885], [4.747, 8.657, 11.65], [10.309, 6.466, 0.417], [2.088, 6.927, 12.375], [4.114, 2.098, 12.048], [3.091, 12.598, 4.37], [9.449, 7.719, 5.815], [5.014, 12.529, 0.758], [6.332, 7.328, 3.067], [12.679, 2.481, 8.213], [11.28, 0.938, 1.304], [3.74, 5.947, 1.579], [2.542, 9.266, 1.883], [10.723, 8.687, 3.804], [6.969, 0.101, 1.995], [4.095, 1.062, 2.871], [4.032, 1.994, 0.9], [4.365, 10.778, 3.484], [9.724, 8.647, 1.683], [9.159, 0.213, 0.601], [0.225, 11.887, 6.999], [8.31, 11.738, 5.382], [12.684, 12.619, 4.406], [7.819, 12.782, 7.266], [10.71, 5.181, 2.421], [2.884, 9.967, 10.801], [8.271, 9.314, 3.47], [8.052, 7.586, 12.875], [4.181, 10.8, 12.631], [3.129, 7.868, 9.679], [10.563, 10.401, 12.981], [7.798, 10.206, 7.851], [12.167, 7.324, 1.92], [0.845, 11.871, 0.417], [2.448, 4.064, 10.951], [6.595, 2.813, 0.814], [5.993, 9.324, 4.398], [12.823, 6.192, 12.156], [2.293, 2.366, 9.317], [1.558, 9.319, 9.245], [0.09, 8.544, 11.872], [2.077, 11.192, 7.086], [7.738, 4.902, 1.358], [0.797, 12.337, 11.423], [2.524, 12.088, 2.106], [6.024, 9.586, 1.256]], "Si": [[4.133, 0.24, 9.512], [12.993, 2.286, 12.384], [5.584, 12.137, 6.188], [0.52, 6.712, 2.092], [12.05, 8.586, 10.807], [9.328, 9.718, 8.351], [8.01, 8.786, 11.973], [7.161, 7.598, 10.008], [7.091, 0.984, 11.89], [10.689, 10.182, 6.507], [2.904, 2.935, 1.085], [8.906, 6.611, 6.665], [6.836, 2.599, 8.345], [1.774, 3.829, 12.264], [10.335, 4.781, 6.29], [12.099, 6.295, 5.589], [4.26, 10.033, 11.361], [11.421, 12.64, 9.437], [5.929, 4.605, 5.576], [9.21, 7.391, 8.88], [10.983, 6.615, 10.298], [1.083, 5.083, 8.232], [5.024, 1.014, 7.521], [0.163, 9.074, 8.774], [0.383, 3.169, 7.078], [7.278, 2.782, 6.109], [6.631, 6.75, 6.211], [10.172, 5.591, 12.216], [5.572, 3.945, 3.381], [4.78, 1.793, 3.968], [1.544, 1.157, 6.633], [3.748, 4.26, 6.268], [10.498, 3.651, 8.415], [10.891, 3.728, 2.102], [1.905, 0.94, 9.036], [8.085, 4.747, 11.74], [6.111, 10.394, 7.744], [10.538, 1.011, 5.907], [12.818, 3.009, 3.275], [9.936, 0.537, 1.836], [1.129, 12.468, 1.75], [5.755, 7.853, 4.339], [5.222, 3.869, 9.606], [3.579, 1.998, 5.988], [0.552, 7.147, 7.257], [8.087, 0.654, 8.457], [9.606, 11.282, 10.13], [7.552, 12.373, 10.3], [2.699, 5.242, 4.438], [3.429, 7.429, 4.458], [5.874, 8.062, 8.062], [10.328, 1.293, 8.193], [1.905, 8.419, 2.938], [7.274, 3.584, 1.895], [12.67, 11.571, 3.323], [10.336, 11.546, 2.965], [1.079, 5.969, 12.924], [0.558, 9.701, 4.39], [6.154, 5.627, 10.911], [9.38, 2.912, 5.147], [2.599, 8.044, 6.546], [0.219, 0.508, 10.704], [8.941, 9.794, 2.223], [10.187, 9.718, 11.698], [3.881, 11.394, 4.75], [7.207, 10.289, 0.66], [10.892, 3.365, 12.763], [11.585, 8.539, 5.017], [2.262, 10.243, 5.956], [8.844, 2.553, 11.785], [12.635, 1.822, 5.34], [9.112, 2.516, 2.85], [9.778, 11.896, 5.196], [6.647, 0.797, 4.921], [5.484, 11.317, 9.815], [3.653, 4.692, 2.397], [3.741, 7.317, 8.438], [12.191, 4.786, 9.538], [3.433, 4.976, 8.459], [0.454, 5.224, 3.924], [6.504, 12.574, 0.682], [8.582, 3.692, 9.715], [0.917, 1.794, 1.56], [12.33, 11.094, 7.877], [5.053, 1.894, 10.931]]}}, "run_times": ["melt and quenches on learned NEPs in LAMMPS, and an anneal on PET-MAD-S 1.6, 6 runs (133 to 134 atoms): 4,980 to 7,596 s each on 4 vCPUs (AMD EPYC).", "r²SCAN+rVV10 relaxation in VASP, 6 runs (133 to 134 atoms): 266 to 531 s each on 16 vCPUs (AMD EPYC, Intel Xeon).", "r²SCAN response to a field in VASP, 3 runs (133 to 134 atoms): 1,131 to 1,283 s each on 16 vCPUs (AMD EPYC).", "r²SCAN+rVV10 force constants in VASP, 3 runs (133 to 134 atoms): 343 to 881 s each on 16 vCPUs (AMD EPYC, Intel Xeon).", "r²SCAN+rVV10 elastic constants in VASP, 6 runs (133 to 134 atoms): 527 to 1,248 s each on 16 vCPUs (AMD EPYC, Intel Xeon).", "HSE06 levels in VASP, 4 runs (133 to 134 atoms): 91 to 101 s each on 16 vCPUs (AMD EPYC, Intel Xeon).", "r²SCAN optical spectrum in VASP, 4 runs (133 to 134 atoms): 318 to 382 s each on 16 vCPUs (AMD EPYC, Intel Xeon).", "r²SCAN response to a field in VASP, with no result: 62 s on 16 vCPUs (AMD EPYC)."]}